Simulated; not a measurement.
{"material": "amorphous SiO₂/largely crystalline HfO₂ with an oxide layer of 50% V and 50% W", "family": "dipole layers between amorphous silica and largely crystalline hafnia", "design": {"dopant": "V", "codopant": "W", "share": 50}, "added_cations_1e14_per_cm2": {"V": 3.63, "W": 3.63}, "method": "Learned potentials made this structure. NEP89 quenched the two films, and PET-MAD relaxed them, and then, with every mass set to 25 u, melted the middle of the stack at 5000 K, held it at 3200 K for 4.5 ps, cooled it to 1400 K in 9 ps and then to 100 K, and relaxed it. r²SCAN at 500 eV (PAW, Γ point, dipole correction) then relaxed it for up to 12 steps, towards 0.12 eV/Å. Atoms tagged 0 stayed where the potentials put them, and those tagged 2 moved as one body. The undoped stacks' and crystalline oxides' values were calculated beforehand in the DFT code, with the same PAW files. A threshold shift is the vacuum step of a blank, which is the same stack with a layer of HfO₂, less this stack's. Each film's order is measured by the strongest Bragg peak of its outermost 12 cations, which is 1 in a perfect crystal. With only that many atoms, even a glass has a sizeable peak by chance. They are mostly atoms that are held during the melt, so either film can be less ordered nearer the layer. A cell counts only if a chain of bonds to oxygen joins the silica to the hafnia. By our own rule, a bond is within 1.25 times the sum of two covalent radii, or 3.1 Å for Ag, Cd, Hg, Tl, Pb, Bi and Po. This test wasn't applied to the blank's cells, or to those of the check against measurements.", "check_against_measurements": "This method missed its check: for six elements, differences between mean shifts were 0.32 V off, where 0.25 was allowed and predicting no change gives 0.44. That supports a large change's direction, and not its size. The other quantities are unchecked. No measured shift was compared for V. No measured shift was compared for W.", "limits": "There is no silicon channel, gate metal or fixed charge, and the layer was put at the interface by hand. The potentials have no explicit long-range electrostatics. PET-MAD's energies favour large dipoles more than r²SCAN's do, so it probably exaggerates differences between layers. The slab's free faces can set its gap. The melt's height is fixed by an assumed volume for each oxide, which the added thickness mostly repeats.", "zero_of_the_shifts": "The blank only adds HfO₂ to HfO₂, which should shift nothing, yet its vacuum step lies 0.26 ± 0.05 V from that of the stack with no layer, for an unknown cause. So the zero of these shifts is unsure by about that much, and those from the blank were mostly more negative than the measured ones. This layer's mean shift is negative from the blank and positive from the stack with no layer, so the calculation doesn't show which way it moves a threshold.", "threshold_shift_of_all_cells_V": {"mean": -0.227, "standard_error": 0.069, "cells": 107, "mean_from_the_stack_with_no_layer": 0.031}, "r2SCAN": {"vacuum_step_hafnia_less_silica_eV": -2.304, "slab_gap_eV": 2.01, "highest_filled_state_shares": {"Si": 0.03, "O": 0.96, "Hf": 0.0, "V": 0.0, "W": 0.0}, "lowest_empty_state_shares": {"Si": 0.0, "O": 0.24, "Hf": 0.03, "V": 0.73, "W": 0.0}, "threshold_shift_V": 0.699, "largest_force_left_eV_per_angstrom": 0.074, "dopants": {"V": {"effective_coordination_number": 4.28, "oxygen_bond_angstrom": 1.771, "share_of_its_oxygens_on_Si": 0.11, "share_of_its_oxygens_on_Hf": 0.74}, "W": {"effective_coordination_number": 4.21, "oxygen_bond_angstrom": 1.806, "share_of_its_oxygens_on_Si": 0.06, "share_of_its_oxygens_on_Hf": 0.65}}, "strongest_Bragg_peak_of_the_outermost": {"Hf": 1.0, "Si": 0.43}, "fewest_bonds_to_cut_to_part_the_films": 4, "Si_O_Si_bridges": 46, "oxygens_on_one_Si": 4, "O_O_bonds": 0}, "structure_from_the_learned_potentials": {"cell_angstrom": [10.5, 10.5, 31.0], "elements": "Si Si O O Si O O Si O Si Si Si O O O O Si Si O O O O Si O O O O O Si O Si O O O O O Si O Si O Si O O O O O O O O O Si O Si Si Si Si O Si O O O O O Si Si O O O O O O Si O Hf O Hf O O O O O O O O O Hf O Hf Hf O O O O O O Hf Hf O Hf Hf O O O O O O Hf Hf O Hf Hf Hf O O Hf O Hf O O Hf O Hf O O Hf Hf O Hf O O O O O O Hf O O O O Hf O Hf O O O O O O O V O V O O V O O W V O W O O O O W O O O W O O O O", "tags": "011000010001101000101101010110100101011010111000000101110001111011010101222121111121211212211212111121122221112122212222222212112221112211221111111111111111111111111111111111", "positions_angstrom": [[4.136, 7.156, 6.606], [6.793, 0.792, 13.939], [7.611, 1.826, 10.918], [8.192, 3.64, 8.924], [0.783, 10.255, 6.258], [3.46, 0.611, 9.29], [5.888, 6.121, 8.825], [3.792, 6.573, 11.844], [10.328, 5.417, 8.203], [1.398, 2.364, 6.752], [1.23, 7.497, 6.177], [5.951, 5.823, 13.862], [8.618, 9.792, 11.17], [1.045, 3.868, 6.328], [2.635, 2.789, 10.332], [9.166, 0.664, 9.123], [3.33, 0.616, 7.683], [4.938, 7.411, 9.221], [4.971, 6.74, 12.933], [4.761, 0.127, 7.143], [3.248, 2.807, 13.381], [7.543, 5.805, 13.519], [5.347, 4.935, 7.803], [3.081, 0.638, 11.965], [4.253, 4.158, 8.712], [6.875, 0.366, 15.498], [7.31, 9.97, 7.359], [1.041, 6.323, 10.302], [9.222, 8.321, 10.966], [4.71, 5.647, 6.487], [8.456, 3.162, 10.46], [0.608, 2.029, 8.133], [0.932, 1.259, 5.623], [1.072, 0.626, 10.28], [3.703, 7.352, 8.165], [3.625, 5.143, 11.115], [5.804, 9.42, 7.427], [4.992, 3.04, 11.337], [8.56, 5.772, 12.264], [8.168, 1.87, 6.978], [10.48, 1.518, 9.521], [9.794, 10.191, 6.854], [3.252, 3.017, 17.186], [6.484, 10.342, 12.599], [2.314, 6.872, 12.483], [0.265, 6.257, 5.734], [1.03, 7.616, 7.807], [5.348, 8.243, 6.359], [2.071, 10.156, 7.276], [5.714, 8.797, 8.931], [7.937, 3.423, 7.351], [10.02, 2.727, 10.483], [8.584, 0.428, 7.601], [2.584, 1.16, 10.514], [3.92, 3.785, 10.309], [0.823, 6.775, 11.864], [6.418, 3.913, 7.174], [10.377, 4.962, 6.641], [2.784, 7.264, 5.749], [4.277, 7.568, 10.67], [0.108, 8.241, 11.839], [8.213, 4.429, 11.422], [5.327, 4.369, 13.651], [0.256, 6.779, 8.972], [4.818, 3.013, 12.988], [8.21, 7.152, 11.471], [2.973, 2.084, 7.053], [9.596, 7.848, 9.443], [0.846, 8.879, 5.407], [0.425, 2.993, 17.848], [8.918, 4.305, 6.396], [7.824, 0.507, 11.87], [3.602, 0.327, 25.529], [10.222, 7.325, 24.066], [6.088, 2.076, 23.765], [8.688, 5.643, 21.443], [6.086, 5.574, 23.773], [4.646, 7.247, 21.923], [9.814, 1.863, 20.218], [7.503, 0.293, 21.713], [6.81, 2.114, 20.097], [6.338, 4.24, 18.096], [0.837, 9.073, 23.773], [3.873, 5.604, 17.377], [0.835, 5.576, 23.779], [9.674, 8.319, 17.828], [2.233, 0.371, 21.706], [2.309, 2.076, 25.157], [6.0, 0.234, 20.268], [8.851, 3.824, 25.534], [8.812, 2.08, 23.57], [7.402, 4.002, 21.722], [10.076, 0.03, 21.827], [3.564, 2.082, 23.573], [0.391, 8.687, 16.214], [10.222, 3.825, 24.062], [3.242, 2.126, 21.392], [3.13, 8.817, 17.374], [0.455, 3.549, 20.024], [8.36, 2.176, 21.525], [6.087, 9.074, 23.77], [10.415, 10.254, 18.956], [9.88, 3.789, 21.895], [3.563, 9.073, 23.577], [3.6, 3.825, 25.532], [8.809, 5.574, 23.577], [2.308, 5.574, 25.162], [3.091, 9.012, 21.495], [4.571, 5.588, 19.89], [8.542, 8.971, 21.5], [2.308, 9.074, 25.161], [4.483, 7.289, 16.456], [8.851, 0.328, 25.524], [8.849, 7.325, 25.536], [7.557, 9.073, 25.158], [9.956, 7.368, 22.017], [10.225, 0.325, 24.057], [6.41, 3.824, 25.583], [3.559, 5.574, 23.576], [7.559, 2.076, 25.154], [3.599, 7.324, 25.53], [4.975, 0.326, 24.059], [6.412, 0.327, 25.583], [1.159, 3.823, 25.589], [3.344, 5.445, 21.527], [7.557, 5.574, 25.16], [8.993, 4.123, 19.208], [6.037, 4.004, 20.209], [1.162, 0.326, 25.584], [1.159, 7.327, 25.593], [6.409, 7.326, 25.586], [1.735, 1.816, 19.88], [4.753, 0.641, 21.798], [2.166, 7.058, 21.251], [4.971, 3.825, 24.058], [8.811, 9.071, 23.575], [4.709, 3.832, 21.936], [1.733, 0.412, 17.08], [0.837, 2.077, 23.77], [4.972, 7.323, 24.06], [5.727, 0.305, 18.131], [5.909, 7.426, 20.263], [7.355, 7.329, 21.799], [7.19, 5.816, 19.901], [1.362, 2.378, 15.185], [8.56, 4.029, 16.449], [5.795, 6.321, 15.375], [7.098, 9.067, 19.972], [0.041, 5.638, 20.347], [0.624, 7.308, 20.199], [9.459, 8.088, 19.83], [3.602, 4.295, 18.415], [8.675, 6.583, 17.545], [2.407, 10.376, 14.616], [2.256, 1.311, 13.421], [0.93, 7.305, 18.566], [2.817, 7.664, 15.181], [2.115, 9.13, 15.945], [0.614, 0.367, 20.35], [0.811, 1.525, 12.868], [6.339, 9.682, 16.9], [2.125, 4.613, 19.045], [10.188, 5.806, 12.571], [4.243, 2.99, 19.628], [2.076, 3.846, 21.497], [1.652, 2.172, 16.873], [8.306, 1.133, 13.34], [1.312, 9.083, 20.488], [5.823, 8.017, 17.856], [8.056, 4.85, 17.847], [4.527, 9.111, 20.142], [5.67, 1.926, 13.812], [8.104, 9.308, 17.14], [5.157, 9.093, 15.66]]}, "structure_after_r2SCAN": {"cell_angstrom": [10.5, 10.5, 31.0], "elements": "Si Si O O Si O O Si O Si Si Si O O O O Si Si O O O O Si O O O O O Si O Si O O O O O Si O Si O Si O O O O O O O O O Si O Si Si Si Si O Si O O O O O Si Si O O O O O O Si O Hf O Hf O O O O O O O O O Hf O Hf Hf O O O O O O Hf Hf O Hf Hf O O O O O O Hf Hf O Hf Hf Hf O O Hf O Hf O O Hf O Hf O O Hf Hf O Hf O O O O O O Hf O O O O Hf O Hf O O O O O O O V O V O O V O O W V O W O O O O W O O O W O O O O", "tags": "011000010001101000101101010110100101011010111000000101110001111011010101222121111121211212211212111121122221112122212222222212112221112211221111111111111111111111111111111111", "positions_angstrom": [[4.136, 7.156, 6.606], [6.784, 0.791, 13.924], [7.623, 1.841, 10.92], [8.192, 3.64, 8.924], [0.783, 10.255, 6.258], [3.46, 0.611, 9.29], [5.888, 6.121, 8.825], [3.819, 6.543, 11.847], [10.328, 5.417, 8.203], [1.398, 2.364, 6.752], [1.23, 7.497, 6.177], [6.007, 5.769, 13.863], [8.729, 9.84, 11.232], [1.045, 3.868, 6.328], [2.62, 2.8, 10.314], [9.166, 0.664, 9.123], [3.33, 0.616, 7.683], [4.938, 7.411, 9.221], [4.992, 6.657, 12.948], [4.761, 0.127, 7.143], [3.247, 2.9, 13.355], [7.599, 5.822, 13.542], [5.347, 4.935, 7.803], [3.083, 0.692, 11.964], [4.253, 4.158, 8.712], [6.902, 0.402, 15.493], [7.31, 9.97, 7.359], [1.066, 6.32, 10.291], [9.279, 8.348, 10.994], [4.71, 5.647, 6.487], [8.468, 3.18, 10.458], [0.608, 2.029, 8.133], [0.932, 1.259, 5.623], [1.064, 0.631, 10.29], [3.703, 7.352, 8.165], [3.647, 5.118, 11.122], [5.804, 9.42, 7.427], [4.994, 3.007, 11.305], [8.599, 5.788, 12.268], [8.168, 1.87, 6.978], [10.477, 1.521, 9.517], [9.794, 10.191, 6.854], [3.279, 3.133, 17.187], [6.554, 10.306, 12.599], [2.345, 6.837, 12.489], [0.265, 6.257, 5.734], [1.03, 7.616, 7.807], [5.348, 8.243, 6.359], [2.071, 10.156, 7.276], [5.714, 8.797, 8.931], [7.937, 3.423, 7.351], [10.027, 2.734, 10.482], [8.584, 0.428, 7.601], [2.574, 1.174, 10.497], [3.919, 3.773, 10.293], [0.861, 6.758, 11.856], [6.418, 3.913, 7.174], [10.377, 4.962, 6.641], [2.784, 7.264, 5.749], [4.306, 7.548, 10.686], [0.171, 8.234, 11.846], [8.226, 4.466, 11.402], [5.496, 4.277, 13.62], [0.256, 6.779, 8.972], [4.832, 2.989, 12.952], [8.258, 7.197, 11.522], [2.973, 2.084, 7.053], [9.614, 7.855, 9.47], [0.846, 8.879, 5.407], [0.448, 3.088, 17.868], [8.918, 4.305, 6.396], [7.865, 0.536, 11.884], [3.604, 0.388, 25.532], [10.223, 7.386, 24.068], [6.09, 2.136, 23.768], [8.704, 5.692, 21.442], [6.087, 5.635, 23.775], [4.65, 7.313, 21.928], [9.857, 1.923, 20.237], [7.5, 0.353, 21.719], [6.834, 2.17, 20.098], [6.334, 4.314, 18.116], [0.838, 9.134, 23.776], [3.89, 5.728, 17.435], [0.836, 5.637, 23.781], [9.719, 8.356, 17.815], [2.235, 0.439, 21.704], [2.31, 2.137, 25.16], [6.014, 0.29, 20.26], [8.852, 3.885, 25.537], [8.813, 2.141, 23.572], [7.415, 4.056, 21.74], [10.074, 0.095, 21.829], [3.566, 2.143, 23.576], [0.446, 8.777, 16.23], [10.223, 3.886, 24.065], [3.254, 2.192, 21.392], [3.193, 8.897, 17.357], [0.471, 3.622, 20.011], [8.378, 2.229, 21.526], [6.088, 9.135, 23.773], [10.503, 10.334, 18.934], [9.884, 3.852, 21.896], [3.564, 9.134, 23.579], [3.601, 3.885, 25.534], [8.81, 5.635, 23.58], [2.309, 5.635, 25.165], [3.114, 9.074, 21.499], [4.602, 5.648, 19.913], [8.552, 9.041, 21.499], [2.309, 9.134, 25.163], [4.516, 7.337, 16.386], [8.852, 0.388, 25.527], [8.85, 7.386, 25.538], [7.558, 9.134, 25.161], [9.968, 7.426, 22.011], [10.226, 0.386, 24.06], [6.411, 3.884, 25.586], [3.561, 5.635, 23.578], [7.56, 2.137, 25.157], [3.601, 7.385, 25.533], [4.976, 0.386, 24.062], [6.413, 0.388, 25.586], [1.161, 3.884, 25.592], [3.354, 5.502, 21.533], [7.558, 5.634, 25.163], [8.981, 4.158, 19.232], [6.061, 4.05, 20.227], [1.163, 0.387, 25.586], [1.16, 7.388, 25.596], [6.41, 7.386, 25.589], [1.762, 1.885, 19.87], [4.756, 0.695, 21.794], [2.176, 7.114, 21.266], [4.972, 3.885, 24.061], [8.812, 9.132, 23.578], [4.724, 3.896, 21.944], [1.819, 0.52, 17.08], [0.838, 2.138, 23.773], [4.973, 7.384, 24.062], [5.772, 0.345, 18.124], [5.93, 7.48, 20.271], [7.368, 7.392, 21.803], [7.223, 5.876, 19.902], [1.362, 2.502, 15.202], [8.55, 4.079, 16.466], [5.796, 6.248, 15.383], [7.111, 9.125, 19.976], [0.052, 5.701, 20.343], [0.632, 7.39, 20.233], [9.486, 8.19, 19.821], [3.646, 4.383, 18.429], [8.725, 6.628, 17.566], [2.452, 10.489, 14.619], [2.278, 1.39, 13.404], [0.969, 7.372, 18.601], [2.85, 7.766, 15.142], [2.168, 9.227, 15.944], [0.648, 0.446, 20.346], [0.826, 1.62, 12.874], [6.386, 9.714, 16.895], [2.174, 4.692, 19.079], [10.224, 5.797, 12.564], [4.259, 3.049, 19.64], [2.088, 3.904, 21.515], [1.679, 2.277, 16.878], [8.274, 1.23, 13.347], [1.324, 9.143, 20.53], [5.851, 8.056, 17.822], [8.061, 4.906, 17.86], [4.542, 9.166, 20.14], [5.549, 1.807, 13.782], [8.149, 9.357, 17.159], [5.251, 9.093, 15.611]]}, "notes_on_the_results": {"note": "This is one small cell. Its step scatters from cell to cell by 0.6 to 1.2 V, depending on the layer, so only the mean of many is a prediction. A state's shares are as the DFT code divides it among the atoms, and another division would give other shares. In 26 of the 107 cells in the mean, cutting 3 bonds or fewer would part the two films. The other 81 have a mean shift of −0.27 ± 0.08 V."}, "run_times": ["melt and quench of 2 cells with the learned potential PET-MAD, 64 runs (174 atoms): 2,150 to 5,982 s each on 4 vCPUs (AMD EPYC, Intel Xeon).", "r²SCAN relaxation, 128 runs (174 atoms): 134 to 1,128 s each on 16 vCPUs (AMD EPYC, Intel Xeon).", "HSE06 single point (174 atoms): 727 s on 16 vCPUs (AMD EPYC)."]}